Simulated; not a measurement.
{"formula": "Mg2Ru5GeB2", "space_group": "P4/mbm", "property": "electric field gradients and quadrupole couplings", "method": {"name": "r²SCAN", "program": "dft", "known_error": "In our tests on 74 crystals, none a known magnet or with a U, 83 quadrupole couplings lay typically 10% from the measured ones, but small ones can be far off, and in four salts with nearly degenerate d orbitals Fe's Mössbauer splittings were mostly 1.6 to 3 times too large."}, "notes": ["The gradients are for atoms at rest. Vzz is the tensor's principal value of largest size. A coupling is the size of eQVzz/h, for the isotope's tabulated quadrupole moment Q (Stone, IAEA, INDC(NDS)-0833, 2021). A site's number counts its element's sites in the structure's order.", "The gradients are those of the magnetic state, whose order, uneven filling of the orbitals or slight distortion can give a site a gradient or an asymmetry that the structure's symmetry forbids. Where it makes a site's atoms differ, the largest is given. An NQR line leaves out the hyperfine field of that order, which would split it."], "caution": "Some of these results are doubtful; see the notes after them.", "structure": {"cell": {"a": 9.305, "c": 2.936}, "sites": [["Mg", "4g", 0.1759, 0.6759, 0], ["Ru", "2c", 0, 0.5, 0.5], ["Ru", "8j", 0.0686, 0.2129, 0.5], ["Ge", "2a", 0, 0, 0], ["B", "4g", 0.3739, 0.8739, 0]], "relaxed_in": "r²SCAN", "starting_structure": "a calculated one from the Alexandria database"}, "values": {"sites": {"Mg": {"Vzz_1e21_V_per_m2": -0.52, "asymmetry": 0.99, "isotope": "25Mg", "quadrupole_coupling_size_MHz": 2.49, "highest_NQR_line_MHz": 0.66}, "Ru1": {"Vzz_1e21_V_per_m2": -5.32, "asymmetry": 0.5, "isotope": "101Ru", "quadrupole_coupling_size_MHz": 59.2, "highest_NQR_line_MHz": 17.0}, "Ru2": {"Vzz_1e21_V_per_m2": 3.92, "asymmetry": 0.13, "isotope": "101Ru", "quadrupole_coupling_size_MHz": 43.6, "highest_NQR_line_MHz": 13.0}, "Ge": {"Vzz_1e21_V_per_m2": 7.13, "asymmetry": 0.0, "isotope": "73Ge", "quadrupole_coupling_size_MHz": 33.8, "highest_NQR_line_MHz": 5.63}, "B": {"Vzz_1e21_V_per_m2": 0.34, "asymmetry": 0.24, "Vzz_axis": "at right angles to c", "isotope": "11B", "quadrupole_coupling_size_MHz": 0.331, "highest_NQR_line_MHz": 0.167}}}, "ground_state": {"method": "r²SCAN", "program": "dft", "energy_above_hull_meV_per_atom": 56, "magnetic_order": "antiferromagnetic", "kind_of_order_is_decided_in_this_method": false}, "notes_on_the_results": {"notes": ["By Löwdin's projections, B's p orbital along the axis of Vzz holds 0.88 electrons, and the two across it 0.87 each on average. These counts move charge from anions to cations, so they compare only between sites with like neighbours, and to about 0.03 electron. In our tests an imbalance of under 0.2 electron followed the gradient poorly.", "At Mg, Ru1, Ru2 and Ge, a coarser mesh of k-points may change the gradient by up to a quarter, or by 0.04 × 10²¹ V/m² where it is small.", "Where the asymmetry is near 1, Vzz's sign and axis say little.", "The remaining notes are on the crystal's structure and ground state.", "The magnetic order is undecided, since the lowest states are too close to rank with confidence. DFT often gives a metal weak moments that the real one lacks, so this one's may not be real."]}, "run_times": {"this_property": ["r²SCAN single point with electric field gradients, 2 runs (40 atoms, spin-polarised): 68 s (175 k-points) and 2.0 min (192 k-points) on 16 vCPUs (AMD EPYC).", "r²SCAN single point (40 atoms, 180 k-points, spin-polarised): 2.2 min on 16 vCPUs (AMD EPYC).", "Together these used 85 vCPU-minutes."]}}